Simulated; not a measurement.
{"formula": "LaS2", "space_group": "P2_1/c", "property": "spin–orbit splittings at the band edges", "method": {"name": "r²SCAN with spin–orbit coupling", "program": "dft", "known_error": "In our tests on 11 semiconductors with no atom heavier than tellurium, r²SCAN's split-off energies were typically 5% under the measured ones (in Carrier and Wei, arXiv:cond-mat/0403409), while its gaps are usually too narrow, and its spin splittings have had only one test against measurement (Sakano et al., arXiv:1205.3005)."}, "notes": ["The bands, and so the gap, were made self-consistent with spin–orbit coupling, with no atom moved.", "The crystal has an inversion, which with time reversal keeps every level twofold, so no band's spins are split.", "Coordinates of k are in the reciprocal axes of the conventional cell."], "values": {"r²SCAN_gap_without_the_coupling_eV": 0.93, "r²SCAN_gap_with_the_coupling_eV": 0.93, "valence_top_at": "zone-boundary point k = (0.5, 0.5, −0.5)", "conduction_bottom_at": "Γ", "valence_spin_splitting_meV": 0, "valence_spin_splitting_coefficient_α_eV_Å": 0, "conduction_spin_splitting_meV": 0, "conduction_spin_splitting_coefficient_α_eV_Å": 0}, "structure": {"cell": {"a": 8.215, "b": 4.149, "c": 8.226, "beta": 90.08}, "sites": [["La", "4e", 0.2232, 0.2082, 0.3695], ["S", "4e", 0.1347, 0.7352, 0.1261], ["S", "4e", 0.4974, 0.65, 0.3954]], "relaxed_in": "r²SCAN", "starting_structure": "a calculated one from the Materials Project"}, "ground_state": {"method": "r²SCAN", "program": "dft", "energy_above_hull_meV_per_atom": 0, "magnetic_order": "none"}, "notes_on_the_results": {"notes": ["Without the coupling, neither edge is a threefold level that lies clear of the other bands, so no split-off energy is given.", "The remaining notes are on the crystal's structure and ground state.", "At its size, the gap in r²SCAN is typically 20 to 40% too narrow, by our tests, and can be under half the real one."]}, "run_times": {"this_property": ["r²SCAN+SOC single point with band energies (12 atoms, 60 k-points, with a search for the band edges): 5.2 min on 16 vCPUs (Intel Xeon)."]}}